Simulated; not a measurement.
{"title": "First ligand exchange, on β-Si₃N₄(0001) with 6.0 NH₂ and 6.0 NH per nm²: Si(OMe)₄ binds at N–H and loses OMe as MeOH", "sort": "first ligand exchange", "process": "Steps of this sort occur in a precursor's half-cycle of atomic layer deposition. These molecules and this surface are one of many combinations that were calculated for comparison, and need not be a working process.", "equation": "N–H* + Si(OMe)₄ → N–Si(OMe)₃* + MeOH", "notation": "A star marks what is bound to the surface. OMe is methoxo.", "surface": "β-Si₃N₄(0001) with 6.0 NH₂ and 6.0 NH per nm²", "molecules": ["Si(OMe)₄, tetramethoxysilane", "MeOH, methanol"], "series": [{"series": "on several surfaces: Si(OMe)₄ binds at X–H and loses OMe as MeOH", "what_changes": "the surface", "here": "β-Si₃N₄(0001) with 6.0 NH₂ and 6.0 NH per nm²"}, {"series": "on β-Si₃N₄(0001) with 6.0 NH₂ and 6.0 NH per nm²: M(OMe)₄ binds at N–H and loses OMe as MeOH", "what_changes": "the central atom M", "here": "Si"}, {"series": "on β-Si₃N₄(0001) with 6.0 NH₂ and 6.0 NH per nm²: SiL₄ binds at N–H and loses L as HL", "what_changes": "the ligand L", "here": "OMe"}, {"series": "on β-Si₃N₄(0001) with 6.0 NH₂ and 6.0 NH per nm²: a precursor of Si binds at N–H and loses OMe as MeOH", "what_changes": "the rest of the precursor", "here": "Si(OMe)₄"}], "method": {"slab": "The slab was cut from the bulk crystal, with five atomic planes. Its lowest layers are held at the bulk's places, and their cut bonds are capped with H. Its top was annealed with the learned potential PET-MAD-S 1.6, and r²SCAN+rVV10 then chose among several forms. The cell has r²SCAN+rVV10's own lattice constants. The crystal's own narrow channels run straight through the slab, to its held back. For this record DFT relaxed all but the 60 held atoms of the slab's 159 (Si₄₅N₆₉H₄₅), in a periodic cell of 13.16 by 13.16 Å at 120° (1.50 nm²) that is 27.5 Å high. Any DFT that went into making the slab beforehand, as for its lattice constants, was done in our DFT code, another plane-wave PAW code.", "dft": "Plane-wave PAW DFT in VASP 6.6.1, with a cutoff of 500 eV, the Γ point alone, Gaussian smearing of 0.01 eV and a dipole correction. Each gas is one molecule in a box, at the same cutoff. The PAW datasets are VASP's C_GW_new, H_GW, N_GW_new, O_GW_new and Si, whose projectors are applied in real space on slabs. Structures were converged on r²SCAN+rVV10's own forces, to 0.03 eV/Å unless a doubt says otherwise, by our optimiser, in which a learned potential only chooses the next point. Each energy is then a single point from a fresh start, with its total moment held at a whole number. Where a closed shell on a slab had orbitals that polarise easily, or a narrow gap, a start with opposed moments was tried too, and a triplet if that won, if the gap was narrow or, in r²SCAN+rVV10, if one atom had filled and empty levels close together. A molecule with a small gap was tried at other total moments. Other methods began from r²SCAN+rVV10's moments, and on a slab kept an open shell's total. The lowest state is given, and that search can miss a lower one. The values in HSE06-D3(BJ), rev-vdW-DF2 and RPBE are such single points on r²SCAN+rVV10's structures, and not those methods' own minima or saddles. RPBE has no dispersion term, so can put a state that dispersion binds, as it does a large adsorbed molecule, far too high. The values on a finer k-mesh are single points on the same structures. Short launches in RPBE start each run, seed its spins, and print the charges of r²SCAN+rVV10's orbitals, which they then hold still. Their energies and forces, of which VASP can warn, aren't used.", "search": "Paths were searched with the potential PET-MAD (PET-MAD-S 1.6, learned from r²SCAN without spin), with D3(BJ) added. From 8 choices of reacting atoms it relaxed 224 poses with the bonds half made, tried to climb from 32 of them to saddles, and drove the bonds from 20 other starts, and found 32 paths, repeats included. The choices were of these sorts: at an NH₂ bonded to one Si, with that group's own hydrogen; at an NH bonded to two Si, with that group's own hydrogen; at an NH₂ bonded to one Si, whose proton is passed on by an NH bonded to two Si; at an NH bonded to two Si, whose proton is passed on by an NH₂ bonded to one Si. A second learned potential made 192 further searches for saddles and relaxed 200 poses of the adsorbed gas. 8 of the lowest paths were then tried in DFT. The record gives one that runs downhill from the gas if there is one, and otherwise the lowest, preferring those without side reactions. Each saddle has a negative curvature in DFT, and was followed down on both sides. A lower path, or another reaction altogether, may exist. Any barrier between the gas and the path's start wasn't searched for in DFT.", "clusters": "A value “on a cluster” is the slab's in HSE06-D3(BJ), plus the named method's less HSE06-D3(BJ)'s on C4H17NO4Si2, which is cut from each structure around the reacting atoms, with H on its 3 cut bonds. A gas is its own cluster. Those runs are PySCF's, all-electron and scalar-relativistic (X2C), with density fitting and no counterpoise correction. The functionals are in x2c-TZVPPall with added diffuse functions, and the VV10 and rVV10 terms are evaluated on densities that were converged without them. CCSD(T) is on restricted Hartree–Fock orbitals in x2c-TZVPPall, with a frozen core, and without the empty natural orbitals that MP2 and HSE06 hardly fill. MP2 adds those orbitals and the step to x2c-QZVPPall with diffuse functions, without extrapolating. Whatever the cluster leaves out, such as most of a molecule's binding by dispersion, stays the hybrid's. As a test of the cut, the change from r²SCAN+rVV10 to HSE06-D3(BJ) in the barrier differs by 0.01 eV between cluster and slab, or 1% of that value. In six other cases, ωB97M-V's values on a cluster lay a mean 0.07 eV (6%) from its values on the whole slab in our DFT code, mostly binding more, and 0.19 eV (25%) for one adsorption.", "zero_point_terms": "They are harmonic, from the vibrations of 13 atoms at and around the reacting bonds, with all the others held. Each is for r²SCAN+rVV10's own states, and needn't suit a method whose value is between others. None is given for a value whose free molecule isn't wholly among those atoms. DFT's are from central differences of 0.03 Å, which soften the turning of an X–H, so that a free H₂'s or HF's reads up to about 200i cm⁻¹. "}, "known_errors": ["This sort of step missed our check against measurements. Against 4 measured apparent activation energies, of silanes with silica's OH and of water with Al–CH₃, with zero-point terms added, r²SCAN+rVV10 was off by 0.27 eV on average (31% of their mean size), and too low in 2. On the same structures the error was 0.26 eV (30%) in HSE06-D3(BJ), 0.28 eV (33%) in rev-vdW-DF2, 0.48 eV (56%) in RPBE. Of 5 differences over 0.3 eV between those cases, r²SCAN+rVV10 had the right sign in 3, and was off by 0.45 eV (55%) on average. One reference was measured in supercritical CO₂, and one is our slope through two measured rates. No barrier of a metal precursor, or on a nitride, was checked. As a rough test of energies, one molecule's ligand exchanges in r²SCAN+rVV10 released this share of a whole cycle's measured heat, which includes the film's condensation: 72% for Al₂O₃. These checks, and any counts of repeated searches, are from calculations in our DFT code, another code. On our DFT code's structures for 81 cases, VASP's barriers and energies differed from that code's by a mean 0.016 eV in r²SCAN+rVV10 (1.4% of their mean size), by 0.009 eV or less in HSE06-D3(BJ) and RPBE (under 1%), and by 0.031 eV in rev-vdW-DF2 (3%). In the 38 quickest of 64 cases that were repeated whole, r²SCAN+rVV10's values differed by a median 0.013 eV (1%). But three of those searches ended with another path or site, and had values up to fourfold, or 1.5 eV, apart.", "In 97 random steps of this kind, searched with one potential, a second search with twice the tries found a path more than 0.1 eV lower, or one with no barrier, in 16, where barriers averaged 0.9 eV. Three slower ones hadn't ended, and neither search can find a mechanism that wasn't among its routes.", "In our DFT code, a finer k-mesh moved barriers and reaction energies by under 0.01 eV on average (under 1%), and by 0.17 eV at most.", "Energies are electronic ones, extrapolated to no smearing, with no zero-point, thermal or entropy terms and no spin–orbit coupling. They hold for this slab and coverage, and the slab's size wasn't varied for this case."], "doubts": ["Some of these results are doubtful; see the notes after them."], "reacting_bonds": {"site_and_mechanism": "at an NH₂ bonded to one Si, with that group's own hydrogen", "bonds_to_form": ["H137–O162", "Si160–N134"], "bonds_to_break": ["N134–H137", "Si160–O162"]}, "outcome": "One saddle was found on the path.", "values": [{"quantity": "barrier", "definition": "The energy of the saddle less that of the adsorbed complex. The path itself starts 0.45 eV above the latter, and no barrier between those two was calculated.", "eV": {"r²SCAN+rVV10": 1.09, "CCSD(T) on a cluster": 1.27, "HSE06-D3(BJ)": 1.13, "rev-vdW-DF2": 1.03, "RPBE": 1.65, "ωB97M-V on a cluster": 1.21, "r²SCAN+rVV10 on a finer k-mesh": 1.09}, "agreement": "The slab's 3 methods with dispersion span 0.10 eV, or 9% of r²SCAN+rVV10's value.", "zero_point_term_to_add_eV": {"r²SCAN+rVV10": -0.12}}, {"quantity": "saddle's energy from the gas", "definition": "The energy of the saddle less that of the reactants apart. It's negative where the saddle lies below the gas's level.", "eV": {"r²SCAN+rVV10": 0.39, "CCSD(T) on a cluster": 0.56, "HSE06-D3(BJ)": 0.41, "rev-vdW-DF2": 0.41, "RPBE": 1.9, "ωB97M-V on a cluster": 0.51, "r²SCAN+rVV10 on a finer k-mesh": 0.38}, "agreement": "The slab's 3 methods with dispersion agree on the sign, and span 0.02 eV, or 5% of r²SCAN+rVV10's value. RPBE, without dispersion, has the same sign as r²SCAN+rVV10."}, {"quantity": "reverse barrier", "definition": "The energy of the saddle less that of the path's end.", "eV": {"r²SCAN+rVV10": 0.72, "CCSD(T) on a cluster": 0.88, "HSE06-D3(BJ)": 0.78, "rev-vdW-DF2": 0.64, "RPBE": 0.77, "ωB97M-V on a cluster": 0.85, "r²SCAN+rVV10 on a finer k-mesh": 0.72}, "agreement": "The slab's 3 methods with dispersion span 0.14 eV, or 19% of r²SCAN+rVV10's value.", "zero_point_term_to_add_eV": {"r²SCAN+rVV10": -0.1}}, {"quantity": "largest rise", "definition": "Each method's own largest rise from one state to a later one, between the reactants and the products, among the states that it calculated. In r²SCAN+rVV10 it's from the adsorbed complex to the saddle.", "eV": {"r²SCAN+rVV10": 1.09, "CCSD(T) on a cluster": 1.27, "HSE06-D3(BJ)": 1.13, "rev-vdW-DF2": 1.03, "RPBE": 1.9, "ωB97M-V on a cluster": 1.21, "r²SCAN+rVV10 on a finer k-mesh": 1.09}, "agreement": "The slab's 3 methods with dispersion span 0.10 eV, or 9% of r²SCAN+rVV10's value.", "zero_point_term_to_add_eV": {"r²SCAN+rVV10": -0.12}}, {"quantity": "adsorption energy", "definition": "The energy of the adsorbed complex less that of the reactants apart. It's negative where the gas binds, before it reacts. Only places near the reacting sites were searched.", "eV": {"r²SCAN+rVV10": -0.7, "CCSD(T) on a cluster": -0.7, "HSE06-D3(BJ)": -0.72, "rev-vdW-DF2": -0.62, "RPBE": 0.25, "ωB97M-V on a cluster": -0.71, "r²SCAN+rVV10 on a finer k-mesh": -0.7}, "agreement": "The slab's 3 methods with dispersion agree on the sign, and span 0.10 eV, or 14% of r²SCAN+rVV10's value. RPBE, without dispersion, has the opposite sign to r²SCAN+rVV10."}, {"quantity": "reaction energy", "definition": "The energy of the products apart less that of the reactants apart. It's negative where the step releases energy. The surface after was relaxed from this path's end, and may not be in its lowest form.", "eV": {"r²SCAN+rVV10": -0.08, "CCSD(T) on a cluster": -0.16, "HSE06-D3(BJ)": -0.21, "rev-vdW-DF2": -0.04, "RPBE": 0.72, "ωB97M-V on a cluster": -0.16, "r²SCAN+rVV10 on a finer k-mesh": -0.08}, "agreement": "The slab's 3 methods with dispersion agree on the sign, and span 0.17 eV. RPBE, without dispersion, has the opposite sign to r²SCAN+rVV10."}, {"quantity": "reaction energy to the lowest product found", "definition": "The same equation's energy, to the lowest product of a separate search over sites and conformers, which a learned potential proposed and DFT relaxed. No path to that product was calculated. This case's series take this value. Its route or site, before it relaxed: at an NH₂ bonded to one Si, whose proton is passed on by an NH bonded to two Si. In it N104 is bonded to H140, Si91 and Si68; N134 is bonded to H137, Si160 and Si86; H140 is bonded to N104; Si160 is bonded to O177, O172, O162 and N134.", "eV": {"r²SCAN+rVV10": -0.14, "HSE06-D3(BJ)": -0.27, "rev-vdW-DF2": -0.1, "RPBE": 0.66, "r²SCAN+rVV10 on a finer k-mesh": -0.15}, "agreement": "The slab's 3 methods with dispersion agree on the sign, and span 0.17 eV, or 121% of r²SCAN+rVV10's value. RPBE, without dispersion, has the opposite sign to r²SCAN+rVV10."}, {"quantity": "reaction energy before anything leaves", "definition": "The energy of the path's end less that of the reactants apart.", "eV": {"r²SCAN+rVV10": -0.33, "CCSD(T) on a cluster": -0.31, "HSE06-D3(BJ)": -0.37, "rev-vdW-DF2": -0.23, "RPBE": 1.13, "ωB97M-V on a cluster": -0.34, "r²SCAN+rVV10 on a finer k-mesh": -0.33}, "agreement": "The slab's 3 methods with dispersion agree on the sign, and span 0.14 eV, or 42% of r²SCAN+rVV10's value. RPBE, without dispersion, has the opposite sign to r²SCAN+rVV10."}, {"quantity": "desorption energy of what leaves", "definition": "The energy of the products apart less that of the path's end. It includes the surface's relaxation afterwards, and no barrier to it was searched for.", "eV": {"r²SCAN+rVV10": 0.25, "CCSD(T) on a cluster": 0.15, "HSE06-D3(BJ)": 0.16, "rev-vdW-DF2": 0.19, "RPBE": -0.4, "ωB97M-V on a cluster": 0.18, "r²SCAN+rVV10 on a finer k-mesh": 0.25}, "agreement": "The slab's 3 methods with dispersion agree on the sign, and span 0.09 eV, or 36% of r²SCAN+rVV10's value. RPBE, without dispersion, has the opposite sign to r²SCAN+rVV10.", "zero_point_term_to_add_eV": {"r²SCAN+rVV10": -0.04}}], "rate_constants": {"about": "log₁₀ of rates in s⁻¹ over one saddle at one site, by harmonic transition-state theory. Each takes its method's energies, and r²SCAN+rVV10's quantum vibrations of the atoms that the zero-point terms cover, with those under 50 cm⁻¹ raised to that. The spread is that of the methods with dispersion. It isn't the whole error, since tunnelling, other paths, anharmonic motion and the other atoms' entropy are left out. None is given where a barrier is too low for the theory, or from a molecule that the method binds by under 3kT. They haven't been checked against measurements, and aren't rates of growth or etching.", "tables": [{"of": "From the adsorbed complex over the saddle. The molecule can desorb instead, so this doesn't rank gases by how readily they react.", "rates": [{"celsius": 100, "log10_per_second": {"r²SCAN+rVV10": -0.7, "CCSD(T) on a cluster": -3.1, "HSE06-D3(BJ)": -1.4, "rev-vdW-DF2": 0.1, "RPBE": null, "ωB97M-V on a cluster": -2.4}, "spread_in_decades": 3.2}, {"celsius": 200, "log10_per_second": {"r²SCAN+rVV10": 2.1, "CCSD(T) on a cluster": 0.1, "HSE06-D3(BJ)": 1.5, "rev-vdW-DF2": 2.7, "RPBE": null, "ωB97M-V on a cluster": 0.7}, "spread_in_decades": 2.6}, {"celsius": 300, "log10_per_second": {"r²SCAN+rVV10": 3.9, "CCSD(T) on a cluster": 2.3, "HSE06-D3(BJ)": 3.4, "rev-vdW-DF2": 4.3, "RPBE": null, "ωB97M-V on a cluster": 2.7}, "spread_in_decades": 2.0}, {"celsius": 400, "log10_per_second": {"r²SCAN+rVV10": 5.1, "CCSD(T) on a cluster": 3.8, "HSE06-D3(BJ)": 4.8, "rev-vdW-DF2": 5.5, "RPBE": null, "ωB97M-V on a cluster": 4.2}, "spread_in_decades": 1.7}]}, {"of": "Backwards from the path's end over the saddle. The molecule can desorb instead, so this doesn't rank gases by how readily they react.", "rates": [{"celsius": 100, "log10_per_second": {"r²SCAN+rVV10": 3.6, "CCSD(T) on a cluster": 1.4, "HSE06-D3(BJ)": 2.7, "rev-vdW-DF2": 4.7, "RPBE": null, "ωB97M-V on a cluster": 1.8}, "spread_in_decades": 3.3}, {"celsius": 200, "log10_per_second": {"r²SCAN+rVV10": 5.3, "CCSD(T) on a cluster": null, "HSE06-D3(BJ)": null, "rev-vdW-DF2": 6.2, "RPBE": null, "ωB97M-V on a cluster": 3.9}}, {"celsius": 300, "log10_per_second": {"r²SCAN+rVV10": 6.5, "CCSD(T) on a cluster": null, "HSE06-D3(BJ)": null, "rev-vdW-DF2": null, "RPBE": null, "ωB97M-V on a cluster": null}}, {"celsius": 400, "log10_per_second": {"r²SCAN+rVV10": 7.3, "CCSD(T) on a cluster": null, "HSE06-D3(BJ)": null, "rev-vdW-DF2": null, "RPBE": null, "ωB97M-V on a cluster": null}}]}]}, "notes": ["HSE06-D3(BJ)'s exact exchange is on VASP's coarser grid (PRECFOCK = Fast). "], "states": {"about": "All of these are r²SCAN+rVV10's, unless a key names another method. An atom's number is its place in the cell, and a bonded neighbour is any atom within about 1.3 times the sum of the covalent radii, which at a saddle can be a mere contact. Energies count from the surface before the step, with any arriving gas far away. An imaginary wavenumber is from DFT's curvature along a direction that the optimiser's model gave, so its size is roughly a lower limit. Stiff vibrations are the harmonic ones above 1300 cm⁻¹, of the atoms around the reacting bonds alone. A slab's gap and edges are those of the whole thin slab at its k-points, surface states and underside included, so they aren't the material's own. Where a molecule has no bound empty level, its LUMO is a state of its box. The dipole is the whole cell's, and is positive where its positive end is on top. Bader's charges are from VASP's smooth valence density, in basins that critic2 found, and in tests lay up to 0.23 e from those of our DFT code (about 6% of Si's, and 10% of H's). ", "in_order": [{"state": "the surface before the step", "is": "a minimum", "lengths_Å": {"N134–H137": 1.01}, "stiff_vibrations_per_cm": [1526, 3502, 3602], "bonded_neighbours_Å": {"N134": "H140 1.01, H137 1.01, Si86 1.73", "H137": "N134 1.01"}, "bader_charges_e": {"N134": -1.65, "H137": 0.41}, "gap_eV": {"r²SCAN+rVV10": 3.7, "HSE06-D3(BJ)": 4.14}, "band_edges_from_the_vacuum_eV": {"r²SCAN+rVV10": {"highest_filled": -4.24, "lowest_empty": -0.54}, "HSE06-D3(BJ)": {"highest_filled": -4.87, "lowest_empty": -0.73}}, "dipole_e_Å": 0.75}, {"state": "the arriving gas", "is": "a molecule of SiC₄H₁₂O₄", "lengths_Å": {"Si160–O162": 1.62}, "stiff_vibrations_per_cm": [1471, 1490, 1494, 3000, 3068, 3104], "bonded_neighbours_Å": {"Si160": "O177 1.62, O167 1.62, O172 1.62, O162 1.62", "O162": "C161 1.42, Si160 1.62"}, "bader_charges_e": {"Si160": 3.21, "O162": -1.39}, "homo_lumo_gap_eV": {"r²SCAN+rVV10": 6.71, "HSE06-D3(BJ)": 7.32}}, {"state": "the adsorbed complex", "is": "a minimum off the path, the lowest that was found with the gas whole, which may lie at another site", "energy_eV": -0.7, "lengths_Å": {"Si160–O162": 1.63, "O167–H147": 2.09, "O162–H137": 2.15}, "bonded_neighbours_Å": {"H137": "N134 1.01", "H147": "N143 1.01", "Si160": "O177 1.62, O172 1.62, O162 1.63, O167 1.63", "O162": "C161 1.43, Si160 1.63", "O167": "C166 1.43, Si160 1.63"}, "bader_charges_e": {"H137": 0.46, "H147": 0.47, "Si160": 3.21, "O162": -1.39, "O167": -1.39, "sum over the atoms from the gas": -0.01}, "gap_eV": {"r²SCAN+rVV10": 3.66, "HSE06-D3(BJ)": 4.03}, "dipole_e_Å": 0.86}, {"state": "the path's start", "is": "a minimum", "energy_eV": -0.25, "lengths_Å": {"H137–O162": 2.18, "Si160–N134": 1.91, "N134–H137": 1.02, "Si160–O162": 1.74}}, {"state": "the saddle", "is": "a saddle", "energy_eV": 0.39, "lengths_Å": {"H137–O162": 1.23, "Si160–N134": 1.81, "N134–H137": 1.25, "Si160–O162": 2.09}, "angles_deg": {"N134–H137–O162": 137, "Si160–O162–H137": 70, "H137–N134–Si160": 81, "O162–Si160–N134": 72}, "imaginary_wavenumber_per_cm": 952, "bonded_neighbours_Å": {"N134": "H140 1.03, H137 1.25, Si86 1.77, Si160 1.81", "H137": "O162 1.23, N134 1.25", "Si160": "O172 1.65, O167 1.65, O177 1.68, O162 2.09, N134 1.81", "O162": "H137 1.23, C161 1.41, Si160 2.09"}, "bader_charges_e": {"N134": -1.91, "H137": 0.56, "Si160": 3.18, "O162": -1.26}, "gap_eV": {"r²SCAN+rVV10": 3.78, "HSE06-D3(BJ)": 4.23}, "dipole_e_Å": 0.62}, {"state": "the path's end", "is": "a minimum", "energy_eV": -0.33, "lengths_Å": {"H137–O162": 0.97, "Si160–N134": 1.71, "N134–H137": 2.04, "Si160–O162": 3.05}, "bonded_neighbours_Å": {"N134": "H140 1.03, Si160 1.71, Si86 1.76", "H137": "O162 0.97", "Si160": "O167 1.63, O177 1.64, O172 1.64, N134 1.71", "O162": "H137 0.97, C161 1.42"}, "bader_charges_e": {"N134": -2.01, "H137": 0.62, "Si160": 3.18, "O162": -1.2}, "gap_eV": {"r²SCAN+rVV10": 3.65, "HSE06-D3(BJ)": 4.04}, "dipole_e_Å": 0.79}, {"state": "the surface after the step", "is": "a minimum", "lengths_Å": {"Si160–N134": 1.69}, "stiff_vibrations_per_cm": [3332], "bonded_neighbours_Å": {"N134": "H140 1.02, Si160 1.69, Si86 1.74", "Si160": "O167 1.64, O172 1.64, O177 1.64, N134 1.69"}, "bader_charges_e": {"N134": -2.05, "Si160": 3.18}, "gap_eV": {"r²SCAN+rVV10": 3.76, "HSE06-D3(BJ)": 4.17}, "band_edges_from_the_vacuum_eV": {"r²SCAN+rVV10": {"highest_filled": -4.34, "lowest_empty": -0.57}, "HSE06-D3(BJ)": {"highest_filled": -4.95, "lowest_empty": -0.79}}, "dipole_e_Å": 0.67}, {"state": "the leaving gas", "is": "a molecule of CH₄O", "lengths_Å": {"H137–O162": 0.96}, "stiff_vibrations_per_cm": [1368, 1464, 1487, 1499, 2980, 3035, 3111, 3803], "bonded_neighbours_Å": {"H137": "O162 0.96", "O162": "H137 0.96, C161 1.42"}, "bader_charges_e": {"H137": 0.61, "O162": -1.16}, "homo_lumo_gap_eV": {"r²SCAN+rVV10": 6.38, "HSE06-D3(BJ)": 7.05}}]}, "structures": {"about": "Positions in Å of the reacting groups and the atoms that hold them, with the vacuum along +z. The slab is periodic in its plane, so two bonded atoms may be printed a cell apart. The minima and saddles are r²SCAN+rVV10's.", "the path's start": "Si86 1.53 9.85 12.96; N134 1.97 8.92 14.46; H137 2.92 8.56 14.37; H140 1.37 8.09 14.45; Si160 1.91 9.69 16.20; C161 4.58 9.59 17.00; O162 3.64 9.84 15.98; H163 4.89 8.54 17.00; H164 5.46 10.22 16.83; H165 4.19 9.82 18.00; C166 2.58 12.12 17.40; O167 1.71 11.29 16.68; H168 3.64 11.93 17.18; H169 2.36 13.17 17.15; H170 2.44 11.99 18.48; C171 1.05 7.71 17.89; O172 2.08 8.52 17.37; H173 0.35 7.38 17.12; H174 0.48 8.23 18.67; H175 1.52 6.83 18.35; C176 -0.72 10.12 16.87; O177 0.21 9.57 15.95; H178 -1.19 11.02 16.44; H179 -1.51 9.38 17.06; H180 -0.26 10.39 17.82", "the saddle": "Si86 1.52 9.83 12.99; N134 1.94 8.90 14.44; H137 3.10 8.71 14.88; H140 1.57 7.95 14.29; Si160 1.68 9.45 16.14; C161 4.44 7.99 16.63; O162 3.71 8.97 15.92; H163 5.00 7.36 15.93; H164 5.16 8.48 17.29; H165 3.78 7.36 17.23; C166 3.26 11.13 17.58; O167 2.17 10.93 16.68; H168 4.22 11.03 17.06; H169 3.16 12.13 17.99; H170 3.24 10.40 18.39; C171 0.45 7.63 17.73; O172 1.64 8.23 17.24; H173 -0.34 7.59 16.97; H174 0.07 8.17 18.60; H175 0.70 6.61 18.05; C176 -0.75 10.56 16.81; O177 0.07 9.84 15.91; H178 -1.50 11.11 16.23; H179 -1.28 9.88 17.50; H180 -0.16 11.27 17.40", "the path's end": "Si86 1.52 9.82 13.02; N134 1.94 8.99 14.52; H137 3.73 8.74 15.47; H140 1.77 7.99 14.38; Si160 1.44 9.60 16.04; C161 4.78 7.70 16.76; O162 4.41 8.92 16.15; H163 5.35 7.06 16.08; H164 5.41 7.95 17.62; H165 3.91 7.15 17.13; C166 3.01 11.16 17.65; O167 2.19 10.97 16.50; H168 4.06 11.07 17.38; H169 2.80 12.16 18.04; H170 2.78 10.42 18.42; C171 0.95 7.27 17.23; O172 1.64 8.50 17.24; H173 -0.09 7.39 16.88; H174 0.94 6.86 18.24; H175 1.45 6.55 16.56; C176 -0.90 10.67 16.89; O177 -0.15 9.96 15.92; H178 -1.76 11.12 16.40; H179 -1.25 10.00 17.68; H180 -0.30 11.47 17.35"}, "notes_on_the_results": {"doubts": ["The path's start lies 0.45 eV above the adsorbed complex. No path up to it was converged, so a higher saddle may lie there. Or a much easier way may start from that complex."]}, "run_times": ["search for the step's paths with the learned potential PET-MAD and D3(BJ) (180 atoms): 16,995 s on 16 vCPUs (AMD EPYC).", "first guesses at the step's saddles with the learned potential PET-MAD and D3(BJ) (180 atoms): 761 s on 16 vCPUs (AMD EPYC).", "searches for saddles and their ends with a learned potential, and not DFT, 3 runs (180 atoms): 43 to 620 s each on one shared H100.", "relaxations with a learned potential, and not DFT, 2 runs (174 to 180 atoms): 38 to 40 s each on one shared H100.", "checks of the proposed structures with the learned potential PET-MAD and D3(BJ), 2 runs (180 atoms): 51 to 3,168 s each on 8 vCPUs (AMD EPYC, Intel Xeon).", "search for the lowest product with the learned potential PET-MAD and D3(BJ) (180 atoms): 853 s on 16 vCPUs (Intel Xeon).", "single points of a molecule or a capped cluster in HSE06-D3(BJ), ωB97M-V, r²SCAN+rVV10, in a triple-zeta basis, in PySCF, 4 runs (6 to 22 atoms): 25 to 186 s each on 8 vCPUs (AMD EPYC, Intel Xeon).", "CCSD(T) of a molecule or a capped cluster in a triple-zeta basis, with MP2 in a quadruple-zeta one, in PySCF, 2 runs (6 to 7 atoms): 12 to 16 s each on 8 vCPUs (AMD EPYC).", "CCSD(T) of a molecule or a capped cluster in a triple-zeta basis, with MP2 in a quadruple-zeta one, in PySCF, 2 runs (21 to 22 atoms): 590 to 746 s each on 16 vCPUs (AMD EPYC).", "single points of a molecule or a capped cluster in HSE06-D3(BJ), ωB97M-V, r²SCAN+rVV10, in a triple-zeta basis, in PySCF, 3 runs (28 atoms): 176 to 202 s each on 16 vCPUs (AMD EPYC, Intel Xeon).", "CCSD(T) of a molecule or a capped cluster in a triple-zeta basis, with MP2 in a quadruple-zeta one, in PySCF, in which at least one calculation stopped for want of memory, 3 runs (28 atoms): 73 to 85 s each on 16 vCPUs (AMD EPYC).", "CCSD(T) of a molecule or a capped cluster in a triple-zeta basis, with MP2 in a quadruple-zeta one, in PySCF, 3 runs (28 atoms): 1,460 to 1,807 s each on 32 vCPUs (AMD EPYC)."]}